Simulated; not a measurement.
{"formula": "BaAgCrSe3", "space_group": "P2_1/m", "property": "magnetic ordering temperature, exchange couplings and magnons", "method": {"name": "r²SCAN fit to collinear orders' energies, with a classical Monte Carlo", "program": "The DFT code and UppASD 6.0.2", "known_error": "On insulators in our tests, it came within a quarter of the measured ordering temperature for 8 of 17, and was mostly too high."}, "notes": ["These values belong to the calculated collinear order, which may well not be the real one, and another order would have others.", "The couplings are from the energies of collinear orders, with the relaxed crystal held. 12 runs were made, in cells of up to 24 atoms. The k-meshes have 30 to 60 points.", "The Curie–Weiss temperature is much rougher than an ordering temperature, and can have the wrong sign where couplings compete.", "A coupling's neighbours are the number of such pairs that an atom of its first site has, on average.", "With the same couplings, quantum spins S would have mean-field and Curie–Weiss temperatures (S + 1)/S times as large as these classical ones.", "For Cr, Mn, Fe and Ni, r²SCAN's couplings are about 1.2 to 2.2 times too strong (judging by Alaei et al., arXiv:2504.15764). Classical spins order too low, which partly hides that in the temperature.", "The remaining notes are on the crystal's structure and ground state.", "r²SCAN can choose the wrong magnetic order, or give one to a crystal that really has none."], "caution": "Some of these results are doubtful; see the notes after them.", "values": {"neel_temperature_K": null, "mean_field_temperature_K": null, "curie_weiss_temperature_K": 243, "model_keeps_the_order": null, "magnon_bandwidth_meV": null, "mean_spins_with_what_they_induce_μB": {"Cr": 3.0}, "chief_couplings": [{"pair": "Cr–Cr", "distance_Å": 3.81, "neighbours": 2, "spins": "parallel", "J_meV": 14.6}, {"pair": "Cr–Cr", "distance_Å": 4.07, "neighbours": 2, "spins": "parallel", "J_meV": 17.4}, {"pair": "Cr–Cr", "distance_Å": 6.91, "neighbours": 2, "spins": "opposed", "J_meV": 0.19}, {"pair": "Cr–Cr", "distance_Å": 7.39, "neighbours": 2, "spins": "opposed", "J_meV": -0.8}]}, "structure": {"cell": {"a": 7.901, "b": 4.066, "c": 9.537, "beta": 108.36}, "sites": [["Ag", "2e", 0.0837, 0.25, 0.0969], ["Ba", "2e", 0.2321, 0.25, 0.7718], ["Cr", "2e", 0.672, 0.25, 0.6456], ["Se", "2e", 0.1173, 0.25, 0.3773], ["Se", "2e", 0.5412, 0.25, 0.3702], ["Se", "2e", 0.7127, 0.25, 0.9387]], "relaxed_in": "r²SCAN", "starting_structure": "a calculated one from the Open Quantum Materials Database"}, "ground_state": {"method": "r²SCAN", "program": "dft", "energy_above_hull_meV_per_atom": 52, "magnetic_order": "antiferromagnetic", "kind_of_order_is_decided_in_this_method": false}, "notes_on_the_results": {"notes": ["They are fitted to E = −Σ J e·e over pairs of unit vectors, so a positive J favours parallel spins. There are 4 couplings, out to 7.4 Å, which take in those of longer bonds. The fit has no separate term for one bond within that reach, at 6.90 Å, so its coupling is either missing or taken in by others. The fit misses the energies by 0.19 meV per spin, where those energies span 50 meV per spin.", "All of one atom's couplings add up to: Cr +65.4 meV. In such a sum each counts as positive where it favours this order. In the model, parallel spins lie 1.2 meV per spin above this order, with the structure held.", "Cooled in UppASD, the model ends in another collinear order, 0.37 meV per spin below this order. That gain is 1.1% of the cooled state's energy. In that state the Cr–Cr pairs at 6.91 Å that are opposed in this order have a mean cosine of +1.00. The gain is under twice what the fit misses its own energies by, so it doesn't show which state is really lower.", "In a classical Monte Carlo (UppASD) the cooled state orders at 81 K, against 256 K in mean field. Since that state isn't the collinear order that was calculated, neither of its temperatures is given as a value. In one direction its order has next to no stiffness, since its layers or chains are hardly coupled or since couplings cancel, and a lone layer or chain of such spins never quite orders. So the Monte Carlo's figure is only an estimate: the temperature at which the order spreads across the finite sample that was simulated, or across one of its layers. Whether and where the real crystal orders would depend on its anisotropy and on quantum fluctuations, which are left out.", "The remaining notes are on the crystal's structure and ground state.", "The magnetic order is undecided, since the lowest states are too close to rank with confidence.", "The gap depends on the order: in r²SCAN and on the same k-points, another state, with a net moment of 3.0 μB per formula unit, has a gap that is 0.11 eV narrower.", "Without a U, the gap in r²SCAN of a compound with moments on an open d shell can be several times too narrow."]}, "run_times": {"this_property": ["r²SCAN single point, 10 runs (24 atoms, spin-polarised): from 16 s to 30 s (both of those: 36 k-points) on 16 vCPUs (AMD EPYC), summing to 3.6 min.", "r²SCAN single point, 2 runs (12 atoms, 60 k-points, spin-polarised): 23 to 31 s each on 4 vCPUs (AMD EPYC).", "UppASD, classical Heisenberg Monte Carlo temperature scan with the model's ground state (4 spins and 16 couplings per cell, supercells of some thousands of spins): 34 s on 16 vCPUs (AMD EPYC).", "Together these used 70 vCPU-minutes."]}}